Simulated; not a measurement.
{"formula": "Rb4AuO", "space_group": "Cmcm", "property": "Mössbauer parameters", "of": {"nucleus": "197Au"}, "method": {"name": "r²SCAN+rVV10", "program": "dft", "known_error": "Those of linear gold(I) were 11 to 38% too small, and those of square-planar gold(III) up to 1.9 mm/s off, most of all where the measured one is near zero."}, "notes": ["Spin–orbit coupling is left out, which can move the gradients at and beside Au. In our tests it moved some heavy elements' by next to nothing, and Bi's in Bi₂Se₃ by over half.", "Where the asymmetry is near 1, the signs and Vzz's axis say little.", "The line was fitted to shifts from −1.47 to +2.45 mm/s, so one outside that range may be further off."], "values": {"sites": {"Au": {"isomer_shift_mm_per_s": null, "quadrupole_splitting_mm_per_s": 0.28, "Vzz_1e21_V_per_m2": 2.33, "asymmetry": 0.95, "Vzz_axis": "along c (towards a neighbouring Rb)"}}}, "structure": {"cell": {"a": 5.386, "b": 23.783, "c": 7.639}, "sites": [["Rb", "4a", 0, 0, 0], ["Rb", "4c", 0, 0.4269, 0.25], ["Rb", "8f", 0, 0.1603, 0.0053], ["Au", "4c", 0, 0.5773, 0.25], ["O", "4c", 0, 0.9118, 0.25]], "relaxed_in": "r²SCAN+rVV10", "starting_structure": "a calculated one from the Alexandria database"}, "ground_state": {"method": "r²SCAN+rVV10", "program": "dft", "energy_above_hull_meV_per_atom": 18, "magnetic_order": "none"}, "notes_on_the_results": {"notes": ["The parameters are for atoms at rest. Velocities are for the γ ray of 77.3 keV. The splitting has the sign of eQVzz, for the ground level's tabulated quadrupole moment Q of +547 mb (Stone, IAEA, INDC(NDS)-0833, 2021).", "At Au the isomer shift comes out as +7.50 mm/s.", "At Au, a coarser mesh of k-points changes the quadrupole splitting by 0.02 mm/s.", "By Löwdin's projections in the DFT code, Au's d orbitals hold 9.95 electrons, and dxy + dx²−y² − (dxz + dyz)/2 − dz² is 0.00, with z along the axis of Vzz. These counts move charge from anions to cations, so they compare only between sites with like neighbours, and to about 0.03 electron. A positive imbalance makes Vzz more positive, but uneven p orbitals, which aren't counted, often outweigh it.", "The isomer shift is against a source in Pt, from the density at the nucleus by a straight line that is fitted to the measured shifts of 12 sites. It misses those by nearly a fifth of their range, so the shift isn't given as a value.", "The remaining notes are on the crystal's structure and ground state.", "The crystal's relaxation began in space group Cmc2_1 with 12 atoms in the primitive cell, and ended within 0.03 Å of the higher symmetry of space group Cmcm."]}, "run_times": {"this_property": ["r²SCAN+rVV10 single point with electric field gradients (12 atoms, 450 k-points): 2.7 min on 4 vCPUs (Intel Xeon).", "r²SCAN+rVV10 single point with electric field gradients on a coarser k-mesh as a check (12 atoms, 216 k-points): 48 s on 4 vCPUs (Intel Xeon).", "r²SCAN+rVV10 single point (12 atoms, 216 k-points): 32 s on 16 vCPUs (Intel Xeon).", "Together these used 23 vCPU-minutes."]}}